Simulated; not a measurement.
{"formula": "Rb2CeAcS4", "space_group": "P2/m", "property": "magnetic ground state among collinear orders", "method": {"name": "r²SCAN+rVV10", "program": "dft", "known_error": "On compounds of Ce, Yb and the actinides in our tests, it told rightly whether a magnet has a net moment or is an antiferromagnet in 29 of 41, and gave moments to 30 of 43 that have no magnetic order."}, "notes": ["The moments are spins alone, and a site's is that within a sphere whose radius is about 0.4 of its atom's shortest bond.", "The values with spin–orbit coupling rest on a further run, with no atom moved and the spins started along c. All the others leave it out. A small change in Ce's spin doesn't show that the coupling matters little.", "r²SCAN leaves the 4f electron of trivalent Ce at the Fermi level, which can make an insulator a metal. A partly filled 4f shell has several states in r²SCAN, and a calculation can end in one that is up to 0.1 eV per atom above the lowest.", "The moment on Ce is the spin alone, without the orbital moment, which opposes the spin and is usually larger."], "caution": "Some of these results are doubtful; see the notes after them.", "structure": {"cell": {"a": 7.52, "b": 4.341, "c": 8.014, "beta": 108.22}, "sites": [["Rb", "1a", 0, 0, 0], ["Rb", "1e", 0.5, 0.5, 0], ["Ce", "1f", 0, 0.5, 0.5], ["Ac", "1g", 0.5, 0, 0.5], ["S", "2m", 0.2248, 0, 0.7006], ["S", "2n", 0.2556, 0.5, 0.2948]], "relaxed_in": "r²SCAN+rVV10", "starting_structure": "a calculated one from the Alexandria database"}, "values": {"magnetic_order": "ferromagnetic", "kind_of_order_is_decided_in_this_method": false, "net_moment_μB_per_formula_unit": 1.0, "magnetisation_T": 0.047, "site_moments_μB": {"Ce": 1.0}, "with_spin_orbit": {"sizes_of_spin_moments_μB": {"Ce": 0.99}, "net_spin_moment_μB_per_formula_unit": 0.99}, "without_it_on_the_same_k_points": {"sizes_of_spin_moments_μB": {"Ce": 1.0}, "net_spin_moment_μB_per_formula_unit": 1.0}, "list_of_orders": [{"order": "spins opposed in all of the Ce–Ce pairs at 4.34 Å, none at 7.52 Å and all at 8.01 Å", "energy_meV_per_magnetic_atom": -0.2}, {"order": "spins opposed in all of the Ce–Ce pairs at 4.34 Å, none at 7.52 Å and none at 8.01 Å", "energy_meV_per_magnetic_atom": -0.2}, {"order": "spins opposed in all of the Ce–Ce pairs at 4.34 Å, all at 7.52 Å and all at 8.01 Å", "energy_meV_per_magnetic_atom": -0.1}, {"order": "spins opposed in all of the Ce–Ce pairs at 4.34 Å, all at 7.52 Å and none at 8.01 Å", "energy_meV_per_magnetic_atom": -0.1}, {"order": "parallel spins", "energy_meV_per_magnetic_atom": 0}]}, "ground_state": {"method": "r²SCAN+rVV10", "program": "dft", "energy_above_hull_meV_per_atom": 7}, "notes_on_the_results": {"notes": ["By their coarse meshes of k-points, the list's energies can be several meV off.", "The lowest orders that were compared lie within 1 meV per magnetic atom of each other, so in this method the crystal would order only below about 10 K, if at all, unless other pairs of spins couple more strongly.", "The magnetic order is undecided, since the lowest states are too close to rank with confidence. One of them has opposed spins and no net moment, and the values are for another.", "No state is clearly lower than this one, of those found from nine collinear starts. The list's distances and energies, per Ce, are from rougher runs with fewer k-points, on the structure relaxed from parallel spins. With the full k-points, and relaxed only where that promised a gain, the best other state lies 0.2 meV per Ce lower. That is so slight that parallel spins are shown by convention. The gap depends on the order: in r²SCAN+rVV10 and on the same k-points, another state, with opposed spins and no net moment, has a gap that is 0.10 eV wider. The list leaves out further states, from 0.0 up.", "Beside the open 4f shell of trivalent Ce, the gap in r²SCAN+rVV10 usually opens at the 4f levels, and one of this size was typically a third of HSE06's in our tests."]}}